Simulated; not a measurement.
{"material": "amorphous SiO₂/largely crystalline HfO₂ with an oxide layer of 75% Po and 25% In", "family": "dipole layers between amorphous silica and largely crystalline hafnia", "design": {"dopant": "Po", "codopant": "In", "share": 25}, "added_cations_1e14_per_cm2": {"In": 1.81, "Po": 5.44}, "method": "Learned potentials made this structure. NEP89 quenched the two films, and PET-MAD relaxed them, and then, with every mass set to 25 u, melted the middle of the stack at 5000 K, held it at 3200 K for 4.5 ps, cooled it to 1400 K in 9 ps and then to 100 K, and relaxed it. r²SCAN at 500 eV (PAW, Γ point, dipole correction) then relaxed it for up to 12 steps, towards 0.12 eV/Å. Atoms tagged 0 stayed where the potentials put them, and those tagged 2 moved as one body. The undoped stacks' and crystalline oxides' values were calculated beforehand in the DFT code, with the same PAW files. A threshold shift is the vacuum step of a blank, which is the same stack with a layer of HfO₂, less this stack's.", "check_against_measurements": "This method missed its check: for six elements, differences between mean shifts were 0.32 V off, where 0.25 was allowed and predicting no change gives 0.44. That supports a large change's direction, and not its size. The other quantities are unchecked. No measured shift was compared for In. No measured shift was compared for Po.", "limits": "There is no silicon channel, gate metal or fixed charge, and the layer was put at the interface by hand. The potentials have no explicit long-range electrostatics. PET-MAD's energies favour large dipoles more than r²SCAN's do, so it probably exaggerates differences between layers. The slab's free faces can set its gap. The melt's height is fixed by an assumed volume for each oxide, which the added thickness mostly repeats.", "note": "This is one small glass. Its step scatters from glass to glass by 0.6 to 1.2 V, depending on the layer, so only the mean of many is a prediction. A state's shares are as the DFT code divides it among the atoms, and another division would give other shares.", "zero_of_the_shifts": "The blank only adds HfO₂ to HfO₂, which should shift nothing, yet its vacuum step lies 0.26 ± 0.05 V from that of the stack with no layer, for an unknown cause. So the zero of these shifts is unsure by about that much, and those from the blank were mostly more negative than the measured ones.", "threshold_shift_of_all_cells_V": {"mean": -0.716, "standard_error": 0.068, "cells": 125, "mean_from_the_stack_with_no_layer": -0.455}, "r2SCAN": {"vacuum_step_hafnia_less_silica_eV": -0.991, "slab_gap_eV": 2.795, "highest_filled_state_shares": {"O": 0.94, "Si": 0.0, "Hf": 0.05, "In": 0.0, "Po": 0.0}, "lowest_empty_state_shares": {"O": 0.46, "Si": 0.03, "Hf": 0.0, "In": 0.06, "Po": 0.44}, "threshold_shift_V": -0.915, "largest_force_left_eV_per_angstrom": 0.376, "dopants": {"In": {"effective_coordination_number": 4.07, "oxygen_bond_angstrom": 2.058, "share_of_its_oxygens_on_Si": 0.62, "share_of_its_oxygens_on_Hf": 0.12}, "Po": {"effective_coordination_number": 3.71, "oxygen_bond_angstrom": 2.088, "share_of_its_oxygens_on_Si": 0.47, "share_of_its_oxygens_on_Hf": 0.32}}, "Si_O_Si_bridges": 39, "oxygens_on_one_Si": 19, "O_O_bonds": 0}, "structure_from_the_learned_potentials": {"cell_angstrom": [10.5, 10.5, 30.0], "elements": "O O O O O Si O Si O O O O Si O Si O Si O Si O O O O Si O Si Si Si O Si O O O Si O Si Si O Si Si O O Si O O Si O Si O O O O O O O Si Si O O O O Si O O O O O O Si O O Si O Hf O O O O Hf Hf O O Hf O O Hf O O Hf O Hf O O O O O Hf O Hf O O O O O O O Hf O O O Hf Hf Hf O O Hf O Hf Hf O O O Hf Hf Hf O O O O O O Hf Hf Hf O O Hf O O O O O O Hf O O O O O In Po O O O O Po O Po O Po O O O O In Po Po", "tags": "00010111010101100110000000010110111000000010110111001100010111111011110112222121121122112121222212112222122121122112121222111122211211121111121211111111111111111111111", "positions_angstrom": [[1.98, 3.914, 8.176], [7.871, 2.614, 8.294], [5.545, 5.747, 6.798], [3.453, 5.96, 9.982], [4.013, 0.08, 6.218], [1.67, 2.539, 12.55], [4.431, 3.604, 11.049], [0.941, 5.424, 11.872], [9.98, 6.447, 5.416], [1.603, 3.929, 11.731], [4.756, 4.007, 8.565], [6.365, 0.031, 15.331], [0.583, 4.335, 8.905], [8.081, 6.727, 10.701], [4.7, 1.603, 18.367], [0.914, 9.46, 9.155], [7.845, 2.907, 6.679], [1.428, 5.594, 13.589], [3.889, 10.349, 9.411], [8.814, 4.104, 6.157], [8.344, 1.584, 5.843], [6.611, 7.559, 8.475], [1.002, 4.284, 5.762], [5.262, 9.753, 6.834], [1.362, 9.98, 6.641], [8.335, 0.04, 6.366], [10.143, 5.045, 6.256], [9.594, 0.943, 11.957], [5.351, 8.254, 6.21], [5.833, 8.444, 12.575], [9.775, 9.806, 11.846], [2.798, 0.661, 8.469], [4.374, 8.832, 13.09], [1.257, 4.411, 14.783], [3.101, 1.828, 12.409], [9.176, 7.733, 6.054], [5.084, 4.227, 6.996], [10.095, 8.07, 7.351], [2.203, 3.553, 6.588], [0.196, 9.522, 7.706], [6.27, 3.27, 6.428], [4.989, 9.603, 8.421], [4.492, 2.058, 11.595], [9.394, 0.018, 7.621], [0.592, 1.542, 11.902], [4.556, 4.793, 9.957], [2.123, 1.965, 6.283], [3.223, 5.998, 16.311], [8.416, 4.12, 10.335], [5.954, 5.588, 10.19], [6.756, 10.362, 6.705], [8.835, 9.25, 5.437], [6.514, 7.177, 13.353], [4.443, 5.784, 17.353], [10.26, 2.956, 9.078], [2.582, 0.539, 6.87], [6.294, 7.138, 6.927], [3.442, 2.654, 18.733], [7.734, 7.048, 6.246], [5.899, 8.164, 10.958], [8.743, 1.476, 10.649], [8.403, 5.266, 11.439], [7.402, 4.733, 12.564], [7.506, 5.75, 15.396], [4.544, 0.938, 10.398], [10.331, 5.324, 7.859], [0.736, 5.427, 10.125], [3.266, 9.095, 10.299], [8.768, 2.72, 9.625], [5.703, 1.894, 12.588], [3.7, 4.014, 6.179], [6.597, 7.048, 10.021], [5.55, 4.713, 20.03], [1.725, 7.357, 23.056], [5.223, 0.674, 24.584], [10.475, 0.988, 22.758], [5.222, 3.481, 24.522], [0.323, 5.166, 19.503], [8.726, 2.107, 23.052], [8.973, 0.731, 18.316], [3.87, 0.322, 19.031], [1.723, 0.674, 24.579], [3.625, 3.643, 20.483], [9.154, 10.099, 16.611], [5.226, 8.734, 24.53], [5.226, 7.358, 23.061], [1.547, 7.605, 20.912], [1.836, 10.207, 20.553], [3.476, 10.023, 24.156], [10.363, 7.642, 18.844], [10.477, 10.025, 24.154], [2.479, 4.61, 15.834], [3.474, 0.989, 22.764], [8.725, 5.922, 24.582], [5.22, 5.921, 24.584], [6.979, 8.766, 22.579], [1.818, 0.993, 19.015], [10.475, 6.241, 22.762], [5.028, 6.454, 19.161], [5.222, 7.579, 20.942], [1.723, 5.921, 24.577], [3.474, 6.241, 22.762], [1.721, 3.482, 24.517], [6.974, 6.242, 22.769], [8.951, 1.348, 13.351], [3.468, 3.511, 22.567], [10.472, 4.77, 24.146], [6.169, 2.127, 18.798], [10.474, 8.762, 22.576], [2.118, 0.068, 16.925], [10.287, 3.446, 20.418], [3.471, 4.771, 24.148], [5.224, 2.107, 23.055], [3.131, 5.433, 19.843], [3.841, 6.645, 14.961], [6.976, 10.024, 24.16], [5.563, 10.091, 20.71], [1.724, 2.106, 23.048], [7.079, 8.931, 20.354], [1.728, 8.732, 24.525], [8.723, 3.483, 24.52], [10.47, 3.512, 22.563], [1.733, 6.659, 19.112], [8.536, 4.027, 16.213], [0.004, 9.015, 20.406], [4.867, 8.942, 16.748], [6.973, 3.515, 22.569], [6.975, 0.992, 22.77], [8.726, 8.734, 24.534], [8.661, 2.214, 20.879], [8.478, 4.639, 20.452], [6.973, 4.772, 24.153], [6.892, 3.216, 20.384], [3.796, 9.267, 20.513], [8.775, 7.61, 20.942], [8.73, 0.675, 24.581], [8.87, 6.215, 19.298], [1.78, 2.592, 20.824], [5.14, 2.396, 21.055], [1.953, 9.093, 14.76], [8.554, 2.302, 17.217], [3.483, 8.765, 22.574], [0.283, 10.173, 18.598], [8.726, 7.36, 23.062], [8.773, 10.106, 20.226], [9.705, 8.413, 14.686], [1.417, 2.936, 14.101], [4.613, 1.447, 16.759], [6.954, 7.312, 18.969], [7.059, 1.424, 13.971], [6.17, 5.136, 14.121], [7.16, 9.992, 18.304], [8.356, 5.174, 17.772], [3.498, 7.903, 19.073], [9.822, 5.538, 12.195], [7.015, 9.028, 16.518], [10.319, 4.465, 15.489], [3.882, 10.366, 15.669], [1.62, 7.076, 11.724], [0.548, 9.007, 16.319], [2.002, 6.838, 17.058], [0.084, 2.133, 18.933], [7.068, 3.288, 14.93], [7.087, 9.534, 12.857], [2.729, 7.585, 13.53], [8.842, 8.322, 12.877], [2.024, 7.6, 9.689]]}, "structure_after_r2SCAN": {"cell_angstrom": [10.5, 10.5, 30.0], "elements": "O O O O O Si O Si O O O O Si O Si O Si O Si O O O O Si O Si Si Si O Si O O O Si O Si Si O Si Si O O Si O O Si O Si O O O O O O O Si Si O O O O Si O O O O O O Si O O Si O Hf O O O O Hf Hf O O Hf O O Hf O O Hf O Hf O O O O O Hf O Hf O O O O O O O Hf O O O Hf Hf Hf O O Hf O Hf Hf O O O Hf Hf Hf O O O O O O Hf Hf Hf O O Hf O O O O O O Hf O O O O O In Po O O O O Po O Po O Po O O O O In Po Po", "tags": "00010111010101100110000000010110111000000010110111001100010111111011110112222121121122112121222212112222122121122112121222111122211211121111121211111111111111111111111", "positions_angstrom": [[1.98, 3.914, 8.176], [7.871, 2.614, 8.294], [5.545, 5.747, 6.798], [3.376, 6.029, 9.755], [4.013, 0.08, 6.218], [1.543, 2.465, 12.552], [4.182, 3.691, 10.993], [0.831, 5.404, 11.872], [9.98, 6.447, 5.416], [1.315, 3.823, 11.716], [4.756, 4.007, 8.565], [6.037, 0.393, 15.299], [0.583, 4.335, 8.905], [7.971, 6.762, 10.704], [4.231, 1.877, 18.247], [0.914, 9.46, 9.155], [7.845, 2.907, 6.679], [1.285, 5.507, 13.544], [3.886, 10.351, 9.407], [8.814, 4.104, 6.157], [8.344, 1.584, 5.843], [6.611, 7.559, 8.475], [1.002, 4.284, 5.762], [5.262, 9.753, 6.834], [1.362, 9.98, 6.641], [8.335, 0.04, 6.366], [10.143, 5.045, 6.256], [9.485, 0.861, 11.954], [5.351, 8.254, 6.21], [5.59, 8.461, 12.521], [9.514, 9.713, 11.809], [2.798, 0.661, 8.469], [4.143, 8.923, 13.003], [1.066, 4.356, 14.738], [3.01, 1.832, 12.363], [9.176, 7.733, 6.054], [5.084, 4.227, 6.996], [10.095, 8.07, 7.351], [2.203, 3.553, 6.588], [0.196, 9.522, 7.706], [6.27, 3.27, 6.428], [4.989, 9.603, 8.421], [4.372, 2.144, 11.524], [9.394, 0.018, 7.621], [0.527, 1.344, 12.007], [4.456, 4.849, 9.898], [2.123, 1.965, 6.283], [2.877, 6.1, 16.292], [8.37, 4.137, 10.319], [5.817, 5.664, 10.255], [6.756, 10.362, 6.705], [8.835, 9.25, 5.437], [6.14, 7.093, 13.162], [4.096, 5.965, 17.346], [10.26, 2.956, 9.078], [2.582, 0.539, 6.87], [6.294, 7.138, 6.927], [3.0, 2.944, 18.662], [7.734, 7.048, 6.246], [5.824, 8.292, 10.898], [8.722, 1.49, 10.642], [8.304, 5.295, 11.416], [7.345, 4.777, 12.579], [7.031, 5.857, 15.356], [4.516, 0.979, 10.38], [10.331, 5.324, 7.859], [0.731, 5.424, 10.123], [3.251, 9.099, 10.273], [8.763, 2.737, 9.623], [5.612, 2.144, 12.498], [3.7, 4.014, 6.179], [6.502, 7.107, 10.028], [5.118, 4.96, 19.966], [1.3, 7.678, 22.963], [4.797, 0.996, 24.491], [10.049, 1.309, 22.664], [4.796, 3.803, 24.428], [-0.078, 5.522, 19.558], [8.3, 2.428, 22.958], [8.575, 1.04, 18.228], [3.399, 0.584, 18.892], [1.297, 0.996, 24.486], [3.223, 3.938, 20.412], [8.884, 10.486, 16.498], [4.801, 9.056, 24.437], [4.8, 7.68, 22.967], [1.161, 7.95, 20.809], [1.422, 10.543, 20.534], [3.05, 10.344, 24.062], [10.016, 8.002, 18.719], [10.051, 10.346, 24.06], [2.176, 4.664, 15.872], [3.049, 1.31, 22.67], [8.3, 6.243, 24.488], [4.795, 6.242, 24.49], [6.553, 9.088, 22.485], [1.405, 1.367, 19.04], [10.049, 6.562, 22.668], [4.616, 6.714, 19.117], [4.805, 7.881, 20.849], [1.298, 6.242, 24.484], [3.049, 6.563, 22.668], [1.296, 3.803, 24.423], [6.549, 6.564, 22.675], [8.808, 1.271, 13.329], [3.043, 3.832, 22.473], [10.047, 5.092, 24.053], [5.698, 2.377, 18.695], [10.049, 9.083, 22.482], [1.625, 0.431, 16.748], [9.831, 3.763, 20.321], [3.045, 5.092, 24.054], [4.798, 2.428, 22.961], [2.733, 5.743, 19.809], [3.54, 6.678, 14.928], [6.551, 10.346, 24.066], [5.136, 10.368, 20.559], [1.298, 2.428, 22.955], [6.66, 9.214, 20.258], [1.302, 9.054, 24.432], [8.298, 3.804, 24.427], [10.044, 3.834, 22.47], [1.341, 6.938, 19.035], [8.281, 4.298, 16.123], [-0.396, 9.334, 20.337], [4.367, 9.264, 16.524], [6.547, 3.837, 22.475], [6.549, 1.313, 22.677], [8.301, 9.055, 24.44], [8.236, 2.52, 20.806], [7.993, 4.868, 20.065], [6.547, 5.093, 24.059], [6.452, 3.448, 20.264], [3.356, 9.55, 20.415], [8.39, 7.929, 20.826], [8.304, 0.997, 24.488], [8.499, 6.56, 19.135], [1.352, 2.876, 20.722], [4.697, 2.659, 20.962], [1.667, 9.256, 14.76], [8.096, 2.737, 17.335], [3.058, 9.086, 22.481], [-0.086, 10.506, 18.551], [8.3, 7.682, 22.968], [8.345, 10.417, 20.094], [9.379, 8.615, 14.723], [1.378, 2.864, 14.121], [4.128, 1.748, 16.641], [6.55, 7.553, 18.869], [6.926, 1.557, 13.892], [5.905, 5.084, 13.962], [6.75, 10.255, 18.154], [8.505, 5.773, 17.398], [3.096, 8.195, 18.954], [9.722, 5.637, 12.133], [6.456, 9.316, 16.407], [10.057, 4.347, 15.274], [3.354, 10.731, 15.508], [1.566, 7.066, 11.738], [0.16, 9.352, 16.367], [1.64, 6.943, 16.988], [-0.337, 2.461, 18.843], [6.875, 3.388, 14.852], [6.835, 9.494, 12.999], [2.5, 7.753, 13.579], [8.58, 8.338, 12.938], [1.96, 7.628, 9.721]]}, "run_times": ["melt and quench of 2 cells with the learned potential PET-MAD, 64 runs (167 atoms): 2,156 to 4,934 s each on 4 vCPUs (AMD EPYC, Intel Xeon).", "r²SCAN relaxation, 125 runs (167 atoms): 555 to 2,486 s each on 16 vCPUs (AMD EPYC, Intel Xeon).", "HSE06 single point, 4 runs (167 atoms): 668 to 1,699 s each on 16 vCPUs (AMD EPYC, Intel Xeon)."]}